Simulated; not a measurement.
{"formula": "K2PaNpO6", "space_group": "Fm-3m", "property": "refractive index and optical absorption", "method": {"name": "r²SCAN by independent particles, moved to HSE06's gap, without excitons, local fields, phonons or spin–orbit coupling", "program": "dft", "known_error": "We have no test on magnets, and in our tests on 54 other crystals with direct gaps over 1.2 eV, it missed the refractive index measured below the gap by 3% on average."}, "notes": ["Spin–orbit coupling, which is left out, splits a partly filled f shell, and may change the gap and this spectrum markedly.", "The onsets share the error of HSE06's gap. We have no test on such magnets, and in our tests on four magnetic dioxides of actinides HSE06 missed the measured gap by 0.3 eV on average.", "The remaining notes are on the crystal's structure and ground state.", "Few compounds of Pa have been made, so a missing competing phase is likelier than usual.", "A partly filled 5f shell has several states in r²SCAN, and a calculation can end in one that is up to 0.1 eV per atom above the lowest, with another gap and another ranking of the magnetic orders.", "The ground state's moments on neptunium are the spins alone, without the orbital moments that spin–orbit coupling brings. The real moments on neptunium, and their order, may be quite different, or they may vanish.", "r²SCAN puts the filled 5f levels of neptunium too high and the empty ones too low, so the real gap may be much wider than r²SCAN's, as it was by 1.5 to 2 eV in our tests of three dioxides.", "With spin–orbit coupling a gap in r²SCAN is usually too narrow, so it needn't be nearer the real one than the gap without.", "r²SCAN can choose the wrong magnetic order, or give one to a crystal that really has none."], "caution": "Some of these results are doubtful; see the notes after them.", "structure": {"cell": {"a": 8.634}, "sites": [["K", "8c", 0.25, 0.25, 0.25], ["Pa", "4a", 0, 0, 0], ["Np", "4b", 0.5, 0.5, 0.5], ["O", "24e", 0.2517, 0, 0]], "relaxed_in": "r²SCAN", "starting_structure": "a calculated one from the Alexandria database"}, "values": {"refractive_index_at_long_wavelengths": 1.99, "electronic_permittivity": 3.97, "refractive_index_at_589_nm": 2.05, "abbe_number": 22, "onset_of_direct_absorption_at_1_per_μm_eV": 3.13, "onset_above_band_gap_eV": 0.34, "onset_of_direct_absorption_at_10_per_μm_eV": 4.6, "direct_absorption_at_589_nm_per_μm": 0, "efficiency_of_an_ideal_solar_cell_0.5_μm_thick_by_direct_absorption_percent": 3.6}, "ground_state": {"method": "r²SCAN", "program": "dft", "energy_above_hull_meV_per_atom": 19, "magnetic_order": "ferromagnetic", "kind_of_order_is_decided_in_this_method": false}, "notes_on_the_results": {"notes": ["Every transition is moved up by 1.90 eV, which makes the least direct gap 2.79 eV, as in HSE06. That is also its band gap.", "The transition across r²SCAN's least direct gap, at L, is forbidden or nearly so: its Kane energy 2|p|²/m is under 0.01 eV. The first transition at that point whose mean Kane energy is 1 eV or more lies 2.61 eV higher.", "Direct absorption that is under 1 per μm, but can still matter in a thick piece, begins at the least direct gap of 2.79 eV.", "The polarisations' onsets lie close together: their spread, from where one reaches 1 per μm to where all do, is 0.03 eV.", "Up to 10 eV, the mean ε₂, smoothed by 0.1 eV, has 5 peaks, of which the lowest in energy and the most prominent are 0.59 at 3.4 eV, 3.7 at 7.1 eV, 7.0 at 8.0 eV and 3.6 at 9.6 eV.", "Sunlight (AM1.5G) offers 3.2 mA/cm² above the band gap of 2.79 eV, of which a film 500 nm thick on a mirror, with no reflection at its front, absorbs 1.6. With only the radiative loss of a perfect absorber with that gap, a film's efficiency would be 3.6%. That is as uncertain as the absorption near the edge.", "The shift exceeds the gap that it corrects, so the strength of the absorption near the edge is uncertain. Where that absorption is strong, the index is uncertain too, even at long wavelengths. In a magnet one shift for all transitions is crude, and those within an ion's own shell, which colour many such crystals, are missing. Its magnetic order, with its orbitals, has less symmetry than the given structure, and so adds to any difference between polarisations. Domains, or warmth, would average that part out. With Pa and Np, spin–orbit coupling could lower the edge by anything from almost nothing to about 1.2 eV, and no value from this spectrum is corrected for that. If p, d or f levels of Pa and Np form a band edge, spin–orbit coupling mixes them, which can brighten a weak or forbidden transition, though not one that parity forbids. r²SCAN misplaces the f levels of Pa and Np, so the transitions from or to them are unreliable.", "The order of its spins splits polarisations that the given structure makes alike, so the spread of the onsets is unsure, and the birefringence may owe something to that order.", "The remaining notes are on the crystal's structure and ground state.", "The magnetic order is undecided, since the lowest states are too close to rank with confidence.", "The gap depends on the order: in r²SCAN and on the same k-points, another state, with opposed spins and no net moment, has a gap that is 0.17 eV wider.", "A distortion to a lower symmetry strains the crystal by up to 0.5%, which is averaged out in the structure that is given."]}, "run_times": {"this_property": ["HSE06 single point with band energies, 2 runs (10 atoms, 50 k-points, bands at 2 k-points, spin-polarised): 84 s to 3.5 min each on 16 vCPUs.", "PBEsol+U single point, 2 runs (10 atoms, 16 k-points, spin-polarised): 10 to 11 s each on 4 vCPUs (Intel Xeon).", "PBEsol+U search for the lowest filling of the orbitals (10 atoms, 16 k-points, spin-polarised, light settings): 2.3 min on 4 vCPUs (Intel Xeon).", "r²SCAN single point with independent-particle optics, 2 runs (10 atoms, 6×6×6 k-mesh, spin-polarised): 68 s (1 k-point for the optics, 38 empty bands) and 87 min (58 empty bands, k·p interpolation between the k-points) on 4 vCPUs (Intel Xeon).", "Together these used 7.3 vCPU-hours."]}}